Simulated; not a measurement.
{"defect": "La in place of Zr", "place": "2.5 Å from the electrode's outer plane at interface 1", "stack": "orthorhombic Hf₀.₅Zr₀.₅O₂ between TiN(111) electrodes", "series": ["La in place of the oxide's cation, in a stack of orthorhombic Hf₀.₅Zr₀.₅O₂ between TiN(111) electrodes, by its depth", "Impurities in place of the oxide's cation at interface 1, in a stack of orthorhombic Hf₀.₅Zr₀.₅O₂ between TiN(111) electrodes, by the element", "La in place of the oxide's cation at the interface, for orthorhombic Hf₀.₅Zr₀.₅O₂ between electrodes, by the electrode"], "model": "The clean cell has 356 atoms and an area of 160 Å², with sides of 15.2 and 10.5 Å. It repeats the electrode and the oxide with no vacuum, so it's a shorted capacitor with two interfaces, whose outer planes of metal are 17.9 Å apart. The electrode is 7 atomic planes of rock-salt TiN(111), ending in Ti. It's strained by +1.6% and +1.3% in the plane, to fit the oxide, which has r²SCAN's lattice. The oxide has its exact formula, with no further oxygen for the electrode. Its interior is polarised across the layers, from interface 2 towards interface 1, and its planes of Hf and Zr alternate. From interface 1 to 2, its planes of 12 cations have 12, 24, 24, 24, 24, 24 and 12 O atoms before, between and after them. The learned potential PET-MAD annealed its faces from 2200 K, with springs that kept the electrode whole and the layers from mixing. r²SCAN took the lowest of 3 such stacks, tried 28 local disturbances on it (none of the last round lowered it by over 0.06 eV), and relaxed its atoms and period. It is one model, and a real interface has many structures.", "method": "Plane-wave PAW DFT, with waves that fade out about a cutoff of 510 eV and end at 561, a shifted 2×2×1 k-mesh and 0.2 eV of Gaussian smearing, extrapolated to none. The meta-GGA r²SCAN relaxed all the atoms. The screened hybrid HSE06, the meta-GGA LAK and the GGA PBEsol are single points on its structures. Each functional's last run had a search for lower electronic states, and a free spin unless a note says otherwise. A hybrid gives the oxide the widest gap of these, and is the least suited to the metal. The learned potential PET-MAD relaxed 11 starts at this site. r²SCAN relaxed 2 of the resulting forms. Before r²SCAN's lowest form was chosen, another learned potential relaxed 64 distortions of the best so far, and r²SCAN relaxed 1 of the new forms that it gave. The lattice is the clean stack's. Every formation energy includes r²SCAN's step to a 4×4×1 mesh, which is +0.01 eV. The oxide's band edges are its bulk's in the same functional, lined up by the potential at its inner atoms. The cell is neutral, so any charge on the defect comes from the electrodes, whose Fermi level sets it. Every value is for this cell's 6.3 × 10¹³ defects per cm², with no correction to a lone defect. Inside the oxide that density favours smaller charges, lowers a positive defect's levels and raises a negative one's. No value has vibrations or temperature.", "known_errors": "Against 10 measured barriers for electrons, in stacks with stoichiometric interfaces, HSE06 was 1.34 eV off on average (42% of their size), mostly too low. That failed our check, as it did no better between like cases than predicting no change. Against 8 measured barriers for electrons, in stacks with oxidised interfaces, HSE06 was 0.80 eV off on average (25% of their size), mostly too low. That failed our check, as it did no better between like cases than predicting no change. A defect's shift of the barrier had the measured sign in 9 of 9 cases in HSE06, as a median over sites, though 7 of those medians were under 0.1 eV. No formation energy or size of a shift was checked. Where this model's barriers differ from a real gate's, a defect inside the oxide can take another charge there, and its energy differs by about its charge times that. In r²SCAN, doubling the cell's area (at one k-point) lowered the formation energies of charged defects inside the oxide by 0.07 to 0.21 eV in HfO₂ (four cases, averaging 3.5% of their mean size) and by 0.4 to 0.5 eV in SiO₂ (three, 23%). It moved two in amorphous Al₂O₃ by −0.1 and +0.7 eV, the second of which had rebuilt the small cell's glass, and two at an interface by up to 0.06 eV. A harder search, from other random starts, agreed within 0.02 eV in 22 of 23 sampled cases, and lowered one O vacancy in a glass by 1.4 eV (23%). Both used only PET-MAD. Further starts from another learned potential lowered 5 of 50 cases by over 0.1 eV, by a median of 0.4 eV (19%) and up to 4.8, and the method says whether this case had those. No search annealed, so a lower form can still be missed, above all in a glass.", "notes": ["In HSE06, LAK, r²SCAN and PBEsol the oxide's inner atoms hold a little charge at the Fermi level, in the tails of the electrode's states or in states of their own.", "With a free spin HSE06 makes a false magnet of this electrode (0.10 μB on its average atom), so its values here have no spin.", "In LAK and r²SCAN the spins of far atoms differ from the clean stack's, which adds noise to that energy.", "In LAK the program warned that some Bader basins are unstable, as they can be in a metal, so those atoms' charges are less sure."], "conventions": "A formation energy exchanges atoms with double hcp La and hcp Zr. A solid element has its r²SCAN structure and no spin, and a hybrid's energy for a metal is a doubtful zero. Edges and peaks count from the Fermi level, and the near atoms' places from the defect, with z rising through the oxide from interface 1 to 2. The barrier runs from the Fermi level to the oxide's conduction edge. The bands' shift fades towards a far electrode because the two are shorted. The barrier's shift follows that of the bands back to the nearer interface, and a positive one raises the electrode's effective work function. A peak is one in the density of Kohn–Sham states on the oxide's atoms near the defect, between −5 and +2.8 eV, and isn't a charge transition level. An orbital of both spins that lay wholly on those atoms would count as two states.", "the_site_in_the_clean_stack_in_r²SCAN": [{"atom": "Zr160", "bonds_angstrom": ["O 2.10", "O 2.19", "O 2.20", "O 2.20", "O 2.27", "O 2.36"], "bader_charge": 2.05}], "formation_energy_eV": {"HSE06": -1.0, "LAK": -0.53, "r²SCAN": -0.83, "PBEsol": -0.99}, "electron_barrier_of_the_clean_interface_eV": {"HSE06": 0.73, "LAK": 0.5, "r²SCAN": 0.49, "PBEsol": 0.39}, "shift_of_that_barrier_eV": {"HSE06": 0.03, "LAK": 0.01, "r²SCAN": 0.01, "PBEsol": 0.01}, "agreement_of_the_functionals": {"formation_energy": "the same sign in all, with a spread of 0.47 eV, or 56% of its mean size", "shift_of_the_barrier": "within 0.02 eV of zero in some, with a spread of 0.02 eV"}, "relaxed_structure": {"r²SCAN": {"bonds_angstrom": {"La357": {"O174": 2.3, "O169": 2.37, "O184": 2.42, "O183": 2.44, "O147": 2.46, "O148": 2.6, "O143": 3.01}}, "largest_move_of_a_host_atom_angstrom": {"within 5 Å": 0.25, "beyond": 0.13}, "near_atoms_angstrom": {"La357": [0.0, 0.0, 0.0], "O174": [-1.43, -1.37, 1.16], "O169": [-1.45, 1.39, 1.26], "O184": [1.24, 1.33, 1.6], "O183": [1.24, -1.43, 1.55], "O147": [0.87, 1.86, -1.35], "O148": [2.09, -0.9, -1.27], "Ti132": [-0.7, 1.01, -2.73], "O143": [-2.01, 1.75, -1.41], "Ti135": [0.79, -1.75, -2.67], "Hf192": [-2.5, -0.07, 2.46], "Hf196": [2.57, -0.03, 2.41], "Hf193": [-0.22, 2.62, 2.4], "Hf194": [-0.24, -2.64, 2.37], "Ti136": [2.32, 0.86, -2.56], "Zr159": [2.51, -2.64, -0.09], "Zr157": [2.52, 2.64, -0.1]}}}, "other_minima_without_the_electronic_search": {"r²SCAN": [{"eV_higher": 0.99, "bonded_to": "seven O and one Ti", "spin_in_the_oxide_muB": 0.3}]}, "electrons": {"HSE06": {"oxide_edges_nearest_the_defect_in_the_clean_stack_eV": {"valence": -4.83, "conduction": 0.73}, "those_edges_as_the_layer_of_defects_shifts_them_eV": {"valence": -4.81, "conduction": 0.75}, "peaks_that_it_adds_in_that_gap": "none found", "bader_electrons_gained_by_the_electrode": 0.22, "bader_charges": {"La357": 1.94, "O174": -1.39, "O169": -1.37, "O184": -1.4, "O183": -1.4, "O147": -1.46, "O148": -1.48}, "their_changes_from_the_clean_stack": {"O174": 0.0, "O169": 0.01, "O184": 0.01, "O183": 0.0, "O147": 0.01, "O148": 0.01}, "shift_of_the_oxide's_bands_eV_by_distance_from_that_interface": {"4 Å": 0.02, "7 Å": 0.02, "10 Å": 0.02, "12 Å": 0.03, "14 Å": 0.02}}, "LAK": {"oxide_edges_nearest_the_defect_in_the_clean_stack_eV": {"valence": -4.08, "conduction": 0.5}, "those_edges_as_the_layer_of_defects_shifts_them_eV": {"valence": -4.07, "conduction": 0.51}, "peaks_that_it_adds_in_that_gap": "none found", "bader_electrons_gained_by_the_electrode": 0.24, "bader_charges": {"La357": 1.92, "O174": -1.38, "O169": -1.37, "O184": -1.4, "O183": -1.4, "O147": -1.45, "O148": -1.46}, "their_changes_from_the_clean_stack": {"O174": 0.0, "O169": 0.01, "O184": 0.01, "O183": 0.0, "O147": 0.01, "O148": 0.01}, "spin_on_the_near_atoms_muB": 0.1, "shift_of_the_oxide's_bands_eV_by_distance_from_that_interface": {"4 Å": 0.01, "7 Å": 0.01, "10 Å": 0.01, "12 Å": 0.01, "14 Å": 0.01}}, "r²SCAN": {"oxide_edges_nearest_the_defect_in_the_clean_stack_eV": {"valence": -3.96, "conduction": 0.49}, "those_edges_as_the_layer_of_defects_shifts_them_eV": {"valence": -3.95, "conduction": 0.5}, "peaks_that_it_adds_in_that_gap": "none found", "bader_electrons_gained_by_the_electrode": 0.18, "bader_charges": {"La357": 1.89, "O174": -1.36, "O169": -1.35, "O184": -1.37, "O183": -1.38, "O147": -1.43, "O148": -1.45}, "their_changes_from_the_clean_stack": {"O174": 0.01, "O169": 0.01, "O184": 0.01, "O183": 0.01, "O147": 0.01, "O148": 0.01}, "spin_on_the_near_atoms_muB": 0.01, "shift_of_the_oxide's_bands_eV_by_distance_from_that_interface": {"4 Å": 0.01, "7 Å": 0.01, "10 Å": 0.01, "12 Å": 0.02, "14 Å": 0.02}}, "PBEsol": {"oxide_edges_nearest_the_defect_in_the_clean_stack_eV": {"valence": -3.49, "conduction": 0.39}, "those_edges_as_the_layer_of_defects_shifts_them_eV": {"valence": -3.48, "conduction": 0.39}, "peaks_that_it_adds_in_that_gap": "none found", "bader_electrons_gained_by_the_electrode": 0.08, "bader_charges": {"La357": 1.81, "O174": -1.3, "O169": -1.29, "O184": -1.32, "O183": -1.32, "O147": -1.37, "O148": -1.39}, "their_changes_from_the_clean_stack": {"O174": 0.01, "O169": 0.01, "O184": 0.01, "O183": 0.01, "O147": 0.01, "O148": 0.01}, "spin_on_the_near_atoms_muB": 0.0, "shift_of_the_oxide's_bands_eV_by_distance_from_that_interface": {"4 Å": 0.0, "7 Å": 0.01, "10 Å": 0.01, "12 Å": 0.01, "14 Å": 0.01}}}, "run_times": ["search of the defect's forms with the learned potential PET-MAD (356 atoms): 187 s on 16 vCPUs (AMD EPYC).", "relaxation with r²SCAN (356 atoms): 15 s on one H200.", "single point with r²SCAN (356 atoms): 3,447 s on 32 vCPUs (AMD EPYC).", "relaxation with r²SCAN, 2 runs (356 atoms): 4,422 to 5,020 s each on 32 vCPUs (Intel Xeon).", "relaxations with a learned potential, and not DFT (356 atoms): 11 s on one shared H100.", "relaxation with r²SCAN (356 atoms): 79 s on one H100.", "single point with r²SCAN, 2 runs (356 atoms): 96 to 117 s each on one H100.", "single point with r²SCAN (356 atoms): 243 s on one H200.", "single point with HSE06, 2 runs (356 atoms): 126 to 2,699 s each on one H200.", "single point with HSE06 (356 atoms): 145 s on one H100.", "single point with LAK, 2 runs (356 atoms): 6,548 to 10,250 s each on 32 vCPUs (AMD EPYC, Intel Xeon).", "single point with PBEsol, 2 runs (356 atoms): 561 to 2,099 s each on 32 vCPUs (AMD EPYC, AMD EPYC 9755)."]}